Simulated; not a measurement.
{"formula": "Ca3BiP", "space_group": "Pnma", "property": "infrared spectrum", "method": {"name": "r²SCAN+rVV10, from the harmonic vibrations at Γ and the Born charges, with the response to a field in r²SCAN", "program": "dft", "known_error": "In our tests of r²SCAN on 200 measured infrared and Raman lines of 41 crystals, half of the frequencies were within 1.6% and nine in ten within 7%, soft ones worst, but no intensity was compared with a measurement."}, "notes": ["By symmetry, the optical modes are 7Ag + 5B1g + 7B2g + 5B3g, seen in Raman spectra alone; 9B1u + 7B2u + 9B3u, seen in infrared spectra alone; and 8Au, seen in neither.", "Only a few kinds of bond are examined in naming a mode's motion, so it may also stretch others.", "The lines are at their harmonic, transverse frequencies. Stability away from Γ wasn't calculated. Intensities are areas, averaged over directions and for a mole of the formula as it's written. A relative one has the largest as 100, and is null where symmetry forbids the line. Brackets give the direction of the field that is absorbed. Only the main shares of the kinetic energy are given.", "The values leave out spin–orbit coupling.", "The remaining notes are on the crystal's structure and ground state.", "Without spin–orbit coupling, the gap in r²SCAN+rVV10 of a compound of Pb, Bi or Po can be far wider than the real one, as it is in PbTe and Bi₂Te₃.", "With spin–orbit coupling a gap in r²SCAN+rVV10 is usually too narrow, so it needn't be nearer the real one than the gap without."], "caution": "Some of these results are doubtful; see the notes after them.", "structure": {"cell": {"a": 7.785, "b": 10.643, "c": 7.479}, "sites": [["Ca", "4c", 0.0385, 0.25, 0.0992], ["Ca", "8d", 0.1986, 0.0506, 0.6961], ["Bi", "4c", 0.4391, 0.25, 0.9842], ["P", "4a", 0, 0, 0]], "relaxed_in": "r²SCAN+rVV10", "starting_structure": "a calculated one from the Open Quantum Materials Database"}, "values": {"infrared_active_lines": 25, "strongest_line_cm-1": 294, "its_intensity_km_per_mol": 460, "total_intensity_km_per_mol": 2375, "highest_polar_longitudinal_frequency_cm-1": 345, "lines": [{"frequency_cm-1": 39, "symmetry": "Au", "relative_intensity": null, "raman_active": false, "kinetic_energy": "Bi 79%, Ca 19%"}, {"frequency_cm-1": 49, "symmetry": "Ag", "relative_intensity": null, "raman_active": true, "kinetic_energy": "Bi 91%"}, {"frequency_cm-1": 52, "symmetry": "B2g", "relative_intensity": null, "raman_active": true, "kinetic_energy": "Bi 93%"}, {"frequency_cm-1": 53, "symmetry": "B3u (∥ a)", "relative_intensity": 4, "raman_active": false, "kinetic_energy": "Bi 85%"}, {"frequency_cm-1": 54, "symmetry": "B1u (∥ c)", "relative_intensity": 0, "raman_active": false, "kinetic_energy": "Bi 82%, Ca 16%"}, {"frequency_cm-1": 55, "symmetry": "B1g", "relative_intensity": null, "raman_active": true, "kinetic_energy": "Bi 88%"}, {"frequency_cm-1": 59, "symmetry": "B3g", "relative_intensity": null, "raman_active": true, "kinetic_energy": "Bi 94%"}, {"frequency_cm-1": 62, "symmetry": "B2u (∥ b)", "relative_intensity": 27, "raman_active": false, "kinetic_energy": "Ca 72%, Bi 24%"}, {"frequency_cm-1": 62, "symmetry": "Ag", "relative_intensity": null, "raman_active": true, "kinetic_energy": "Bi 51%, Ca 49%"}, {"frequency_cm-1": 74, "symmetry": "B2g", "relative_intensity": null, "raman_active": true, "kinetic_energy": "Bi 93%"}, {"frequency_cm-1": 74, "symmetry": "Au", "relative_intensity": null, "raman_active": false, "kinetic_energy": "Ca 80%, Bi 15%"}, {"frequency_cm-1": 77, "symmetry": "B1g", "relative_intensity": null, "raman_active": true, "kinetic_energy": "Ca 99%"}, {"frequency_cm-1": 82, "symmetry": "Ag", "relative_intensity": null, "raman_active": true, "kinetic_energy": "Ca 54%, Bi 46%"}, {"frequency_cm-1": 83, "symmetry": "B1u (∥ c)", "relative_intensity": 21, "raman_active": false, "kinetic_energy": "Ca 66%, Bi 28%"}, {"frequency_cm-1": 94, "symmetry": "B3u (∥ a)", "relative_intensity": 16, "raman_active": false, "kinetic_energy": "Ca 55%, Bi 37%"}, {"frequency_cm-1": 96, "symmetry": "B2g", "relative_intensity": null, "raman_active": true, "kinetic_energy": "Ca 95%"}, {"frequency_cm-1": 100, "symmetry": "B2u (∥ b)", "relative_intensity": 2, "raman_active": false, "kinetic_energy": "Ca 57%, P 28%, Bi 15%"}, {"frequency_cm-1": 100, "symmetry": "B3g", "relative_intensity": null, "raman_active": true, "kinetic_energy": "Ca 95%"}, {"frequency_cm-1": 108, "symmetry": "B1u (∥ c)", "relative_intensity": 1, "raman_active": false, "kinetic_energy": "Ca 82%"}, {"frequency_cm-1": 110, "symmetry": "Au", "relative_intensity": null, "raman_active": false, "kinetic_energy": "Ca 73%, P 23%"}, {"frequency_cm-1": 111, "symmetry": "Ag", "relative_intensity": null, "raman_active": true, "kinetic_energy": "Ca 99%"}, {"frequency_cm-1": 113, "symmetry": "B3u (∥ a)", "relative_intensity": 0, "raman_active": false, "kinetic_energy": "Ca 96%"}, {"frequency_cm-1": 118, "symmetry": "Au", "relative_intensity": null, "raman_active": false, "kinetic_energy": "Ca 61%, P 38%"}, {"frequency_cm-1": 123, "symmetry": "B3u (∥ a)", "relative_intensity": 2, "raman_active": false, "kinetic_energy": "Ca 68%, P 23%"}, {"frequency_cm-1": 131, "symmetry": "B1u (∥ c)", "relative_intensity": 0, "raman_active": false, "kinetic_energy": "Ca 75%, Bi 16%"}, {"frequency_cm-1": 137, "symmetry": "B2u (∥ b)", "relative_intensity": 12, "raman_active": false, "kinetic_energy": "Ca 69%, P 29%"}, {"frequency_cm-1": 138, "symmetry": "B2g", "relative_intensity": null, "raman_active": true, "kinetic_energy": "Ca 96%"}, {"frequency_cm-1": 143, "symmetry": "B1g", "relative_intensity": null, "raman_active": true, "kinetic_energy": "Ca 90%"}, {"frequency_cm-1": 154, "symmetry": "Ag", "relative_intensity": null, "raman_active": true, "kinetic_energy": "Ca 90%"}, {"frequency_cm-1": 159, "symmetry": "B1u (∥ c)", "relative_intensity": 24, "raman_active": false, "kinetic_energy": "Ca 91%"}, {"frequency_cm-1": 159, "symmetry": "Au", "relative_intensity": null, "raman_active": false, "kinetic_energy": "Ca 78%, P 20%"}, {"frequency_cm-1": 160, "symmetry": "B3u (∥ a)", "relative_intensity": 35, "raman_active": false, "kinetic_energy": "Ca 91%"}, {"frequency_cm-1": 160, "symmetry": "B2u (∥ b)", "relative_intensity": 24, "raman_active": false, "kinetic_energy": "Ca 81%, P 18%"}, {"frequency_cm-1": 162, "symmetry": "B3u (∥ a)", "relative_intensity": 8, "raman_active": false, "kinetic_energy": "Ca 80%"}, {"frequency_cm-1": 165, "symmetry": "B1u (∥ c)", "relative_intensity": 14, "raman_active": false, "kinetic_energy": "Ca 81%, P 16%"}, {"frequency_cm-1": 166, "symmetry": "B3g", "relative_intensity": null, "raman_active": true, "kinetic_energy": "Ca 99%"}, {"frequency_cm-1": 170, "symmetry": "Ag", "relative_intensity": null, "raman_active": true, "kinetic_energy": "Ca 99%"}, {"frequency_cm-1": 174, "symmetry": "B2g", "relative_intensity": null, "raman_active": true, "kinetic_energy": "Ca 96%"}, {"frequency_cm-1": 203, "symmetry": "B1g", "relative_intensity": null, "raman_active": true, "kinetic_energy": "Ca 100%", "motion": "stretches Ca–P"}, {"frequency_cm-1": 204, "symmetry": "Ag", "relative_intensity": null, "raman_active": true, "kinetic_energy": "Ca 100%", "motion": "stretches Ca–P"}, {"frequency_cm-1": 205, "symmetry": "B2g", "relative_intensity": null, "raman_active": true, "kinetic_energy": "Ca 100%"}, {"frequency_cm-1": 211, "symmetry": "B3g", "relative_intensity": null, "raman_active": true, "kinetic_energy": "Ca 100%", "motion": "stretches Ca–P"}, {"frequency_cm-1": 243, "symmetry": "B1g", "relative_intensity": null, "raman_active": true, "kinetic_energy": "Ca 100%", "motion": "stretches Ca–P"}, {"frequency_cm-1": 258, "symmetry": "B1u (∥ c)", "relative_intensity": 0, "raman_active": false, "kinetic_energy": "P 90%", "motion": "stretches Ca–P"}, {"frequency_cm-1": 263, "symmetry": "B3u (∥ a)", "relative_intensity": 5, "raman_active": false, "kinetic_energy": "P 91%", "motion": "stretches Ca–P"}, {"frequency_cm-1": 264, "symmetry": "B2g", "relative_intensity": null, "raman_active": true, "kinetic_energy": "Ca 100%", "motion": "stretches Ca–P"}, {"frequency_cm-1": 264, "symmetry": "Au", "relative_intensity": null, "raman_active": false, "kinetic_energy": "P 90%", "motion": "stretches Ca–P"}, {"frequency_cm-1": 266, "symmetry": "B2u (∥ b)", "relative_intensity": 7, "raman_active": false, "kinetic_energy": "P 94%", "motion": "stretches Ca–P"}, {"frequency_cm-1": 275, "symmetry": "B3g", "relative_intensity": null, "raman_active": true, "kinetic_energy": "Ca 100%", "motion": "stretches Ca–P"}, {"frequency_cm-1": 283, "symmetry": "B1u (∥ c)", "relative_intensity": 4, "raman_active": false, "kinetic_energy": "P 95%", "motion": "stretches Ca–P"}, {"frequency_cm-1": 289, "symmetry": "B3u (∥ a)", "relative_intensity": 79, "raman_active": false, "kinetic_energy": "P 63%, Ca 37%", "motion": "stretches Ca–P"}, {"frequency_cm-1": 291, "symmetry": "B2u (∥ b)", "relative_intensity": 12, "raman_active": false, "kinetic_energy": "P 58%, Ca 42%", "motion": "stretches Ca–P"}, {"frequency_cm-1": 294, "symmetry": "B1u (∥ c)", "relative_intensity": 100, "raman_active": false, "kinetic_energy": "P 60%, Ca 40%", "motion": "stretches Ca–P"}, {"frequency_cm-1": 294, "symmetry": "Au", "relative_intensity": null, "raman_active": false, "kinetic_energy": "P 61%, Ca 39%", "motion": "stretches Ca–P"}, {"frequency_cm-1": 307, "symmetry": "B3u (∥ a)", "relative_intensity": 28, "raman_active": false, "kinetic_energy": "P 83%, Ca 16%", "motion": "stretches Ca–P"}, {"frequency_cm-1": 314, "symmetry": "Au", "relative_intensity": null, "raman_active": false, "kinetic_energy": "P 61%, Ca 39%", "motion": "stretches Ca–P"}, {"frequency_cm-1": 315, "symmetry": "B2u (∥ b)", "relative_intensity": 88, "raman_active": false, "kinetic_energy": "P 60%, Ca 40%", "motion": "stretches Ca–P"}]}, "ground_state": {"method": "r²SCAN+rVV10", "program": "dft", "energy_above_hull_meV_per_atom": 0, "magnetic_order": "none"}, "notes_on_the_results": {"notes": ["The second strongest line, at 315 cm⁻¹, is 88% as strong as the strongest, so a small error could make them change places.", "The Born charges, as means over directions and each element's atoms, are 2.18 for Ca, −3.02 for Bi and −3.52 for P."]}, "run_times": {"this_property": ["r²SCAN+rVV10 finite-difference Γ-point phonons with their ground state (20 atoms, 36 k-points): 4.3 min on 16 vCPUs (Intel Xeon).", "r²SCAN DFPT permittivity and Born charges with their ground state (20 atoms, 36 k-points, further k-points of its own for the field's response): 1.9 min on 16 vCPUs (AMD EPYC).", "Together these used 1.7 vCPU-hours."]}}